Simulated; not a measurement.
{"formula": "ZrGaAl2", "space_group": "I4/mmm", "property": "relaxed structure and formation energy", "method": {"name": "r²SCAN", "program": "dft", "known_error": "On alloys and other crystals with few anions or none in our tests, it missed measured formation enthalpies by 0.05 eV per atom and volumes by 1.5% on average. Its competing phases and elements may have used any of our builds. Put on one zero, their energies agreed within 0.13 meV per atom in nine of ten, but about one magnetic run in fifty ended in another state."}, "notes": ["A learned potential took the relaxation's first steps, and DFT finished it. No distortion of lower symmetry was looked for, except any that an order of spins or orbitals brings, so the crystal may be unstable against one.", "The hull is built from a list of measured and predicted phases of these elements, in the same method. Most of those were relaxed by a learned potential and then loosely by DFT, which in a few left the potential's cell as it was.", "In our tests the cohesive energies of 22 transition metals missed by 0.4 eV per atom on average, and a compound carries its elements' errors in proportion.", "The states at the Fermi level are averaged over about 0.1 eV.", "The formation energy is relative to ω-Zr (lower in r²SCAN than its usual form), α-Ga and fcc Al."], "structure": {"cell": {"a": 3.912, "c": 9.123}, "sites": [["Zr", "2a", 0, 0, 0], ["Ga", "2b", 0, 0, 0.5], ["Al", "4d", 0, 0.5, 0.25]], "relaxed_in": "r²SCAN", "before_relaxation": {"source": "a calculated one from the Alexandria database", "space_group": "I4/mmm", "cell": {"a": 3.935, "c": 9.164}, "sites": [["Zr", "2a", 0, 0, 0], ["Ga", "2b", 0, 0, 0.5], ["Al", "4d", 0, 0.5, 0.25]]}}, "values": {"formation_energy_eV_per_atom": -0.524, "energy_above_hull_meV_per_atom": 17, "cohesive_energy_eV_per_atom": 4.45, "band_gap_eV": 0.0, "states_at_fermi_level_per_eV_per_atom": 0.29, "unenhanced_sommerfeld_coefficient_mJ_per_K2_per_mol_of_atoms": 0.67, "density_g_per_cm3": 5.11, "volume_Å3_per_atom": 17.45, "magnetic_order": "none", "dimensions_of_bonding": 3, "is_polar": false, "nearest_neighbours_Å": {"Al–Al": 2.77, "Zr–Ga": 2.77}, "neighbours": {"Zr": "4 Ga at 2.77 Å and 8 Al at 3.00 Å [cuboctahedron]", "Ga": "4 Zr at 2.77 Å and 8 Al at 3.00 Å [cuboctahedron]", "Al": "4 Al at 2.77 Å, 4 Zr at 3.00 Å and 4 Ga at 3.00 Å [cuboctahedron]"}, "shortest_distances_of_other_pairs_Å": {"Zr–Zr": 3.91, "Ga–Ga": 3.91}, "lowest_mixture_of_other_formulas": [{"formula": "ZrAl3", "space_group": "I4/mmm", "share_of_atoms": 0.5, "formation_energy_eV_per_atom": -0.525, "structure_is_from": "the Materials Project"}, {"formula": "ZrGa2Al", "space_group": "I4/mmm", "share_of_atoms": 0.5, "formation_energy_eV_per_atom": -0.557, "structure_is_from": "our own calculations"}], "energy_above_that_mixture_meV_per_atom": 17}, "notes_on_the_results": {"notes": ["Another structure of this formula, one from our own calculations in space group Pmm2, lies 16 meV per atom below the crystal. That structure has a formation energy of −0.541 eV per atom and 17.1 Å³ per atom, and is listed with 16 atoms in its primitive cell. On its own mesh of k-points, that structure's gap is zero in r²SCAN.", "The relaxed crystal is itself among the listed phases, one from Alexandria.", "No moments survive from a start with parallel spins."]}, "run_times": {"relaxation_and_ground_state": ["The learned potential PET-MAD, first guess at the structure, which DFT may not use (4 atoms): 13 s on 4 vCPUs (Intel Xeon).", "r²SCAN single point, 3 runs (4 atoms): from 4 s (512 k-points, light settings) to 5 s (512 k-points, spin-polarised, light settings) on 4 vCPUs, summing to 14 s.", "r²SCAN relaxation, 2 runs (4 atoms, 4 steps): 6 s (512 k-points) and 14 s (3,200 k-points) on 4 vCPUs.", "r²SCAN single point with band energies (4 atoms, 600 k-points, bands at 278 k-points): 7 s on 4 vCPUs (Intel Xeon 6975P-C).", "Together these used 3.6 vCPU-minutes."]}}